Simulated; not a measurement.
{"formula": "SrSe", "space_group": "Fm-3m", "property": "effective masses", "method": {"name": "r²SCAN+rVV10 without spin–orbit coupling or phonons, as the bare bands' conductivity masses, averaged over each edge's carriers at 300 K", "program": "The DFT code and BoltzTraP2 26.3.1", "known_error": "In our tests against HSE06 with spin–orbit coupling, r²SCAN's mean masses were 8% off for the electrons of 12 semiconductors and 13% off for the holes of nine, which were mostly too light."}, "notes": ["The distance to the next band is the least at one k-point, among the states within 0.1 eV of the edge.", "Spin–orbit coupling splits a degenerate valence top, and in our tests on nine cubic crystals made the holes' density-of-states mass 1.8 times lighter.", "The remaining notes are on the crystal's structure and ground state.", "The gap in r²SCAN+rVV10 is typically 20 to 30% too narrow, by our tests."], "values": {"electron_mass_mₑ": 0.39, "electron_density_of_states_mass_mₑ": 0.97, "effective_density_of_conduction_states_at_300_K_per_cm3": 2.4e+19, "conduction_bottom_at": "X", "distance_to_the_next_conduction_band_eV": 3.24, "hole_mass_mₑ": 0.81, "hole_density_of_states_mass_mₑ": 1.7, "effective_density_of_valence_states_at_300_K_per_cm3": 5.7e+19, "valence_top_at": "Γ", "distance_to_the_next_valence_band_eV": 0.0}, "structure": {"cell": {"a": 6.242}, "sites": [["Sr", "4a", 0, 0, 0], ["Se", "4b", 0.5, 0.5, 0.5]], "relaxed_in": "r²SCAN+rVV10", "starting_structure": "a measured one from the Crystallography Open Database"}, "ground_state": {"method": "r²SCAN+rVV10", "program": "dft", "energy_above_hull_meV_per_atom": 0, "magnetic_order": "none"}, "notes_on_the_results": {"notes": ["Three bands meet at the valence top."]}, "run_times": {"this_property": ["r²SCAN+rVV10 single point with band energies, 6 runs (2 atoms, 5×5×5 k-mesh): from 3 s (bands at 104 k-points) to 9 s (bands at 320 k-points) on 4 vCPUs (Intel Xeon), summing to 36 s.", "BoltzTraP2, band interpolation and Boltzmann transport (2 atoms, 4 bands, 379 irreducible k-points): 33 s on 4 vCPUs (AMD EPYC).", "Together these used 4.6 vCPU-minutes."]}}